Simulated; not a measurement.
{"formula": "(NH4)2SnCl6", "space_group": "Fm-3m", "property": "lattice thermal conductivity", "of": {"temperature_K": 300}, "method": {"name": "harmonic phonons by finite displacements in r²SCAN+rVV10", "program": "Our DFT code for the forces and phonopy 4.13 for the interpolation, with our own scripts for the force constants and sums", "known_error": "In our tests of r²SCAN, 11 of 136 crystals with a measured structure had an imaginary mode, and in 7 crystals whose lowest mode was at 20i to 73i cm⁻¹, VASP's lay within 9 cm⁻¹ of it."}, "notes": ["The low modes, which move whole molecules or free atoms against one another, weren't tested against measurement.", "The values leave out spin–orbit coupling.", "The remaining notes are on the crystal's structure and ground state.", "In a crystal of molecules, the gap in r²SCAN+rVV10 was typically 35 to 45% narrower than by G₀W₀ in our tests."], "caution": "Some of these results are doubtful; see the notes after them.", "values": {"conductivity_W_per_m_K": null}, "structure": {"cell": {"a": 9.921}, "sites": [["N", "8c", 0.25, 0.25, 0.25], ["H", "32f", 0.3097, 0.3097, 0.3097], ["Sn", "4a", 0, 0, 0], ["Cl", "24e", 0.2462, 0, 0]], "relaxed_in": "r²SCAN+rVV10", "starting_structure": "a measured one from the Crystallography Open Database"}, "ground_state": {"method": "r²SCAN+rVV10", "program": "our DFT code", "energy_above_hull_meV_per_atom": 0, "magnetic_order": "none"}, "notes_on_the_results": {"notes": ["No conductivity was calculated, since the Boltzmann equation needs every phonon to be real.", "There are imaginary modes at 8 of the 8 wavevectors that were calculated. The lowest calculated mode is 127i cm⁻¹ at Γ. It has 96% of its kinetic energy on H. H moves furthest. So the crystal would distort at 0 K, unless zero-point motion prevents it. Heat can make such a structure stable, which harmonic phonons can't show.", "The remaining notes are on the crystal's structure and ground state.", "Learned potentials relaxed some other structures of this formula and put them higher, and DFT didn't calculate them, so one may still be lower."]}, "run_times": {"this_property": ["Our DFT code, r²SCAN+rVV10 single point (17 atoms, 4×4×4 k-mesh): 11 s on 4 vCPUs (Intel Xeon).", "Our DFT code, r²SCAN+rVV10 single point, 55 runs: from 8 s (17 atoms, 4×4×4 k-mesh) to 38 s (68 atoms, 16 k-points) on 16 vCPUs, summing to 19 min.", "Our DFT code, r²SCAN DFPT permittivity and Born charges with their ground state (17 atoms, 4×4×4 k-mesh, further k-points of its own for the field's response): 10 s on 16 vCPUs (Intel Xeon).", "phonopy, phonon spectrum and thermal properties from given force constants (17 atoms): 5 s on 4 vCPUs (AMD EPYC).", "phonopy, phonon density of states from given force constants (17 atoms): 5 s on 4 vCPUs (AMD EPYC).", "Together these used 5.2 vCPU-hours."]}}